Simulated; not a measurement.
{"formula": "Mg3AuGa3Ge2", "space_group": "P-62m", "property": "relaxed structure and formation energy", "method": {"name": "r²SCAN", "program": "our DFT code", "known_error": "On alloys and other crystals with few anions or none in our tests, it missed measured formation enthalpies by 0.05 eV per atom and volumes by 1.5% on average. Its competing phases and elements may have used any of our builds. Put on one zero, their energies agreed within 0.13 meV per atom in nine of ten, but about one magnetic run in fifty ended in another state."}, "notes": ["A learned potential took the relaxation's first steps, and DFT finished it. No distortion of lower symmetry was looked for, except any that an order of spins or orbitals brings, so the crystal may be unstable against one.", "The values with spin–orbit coupling rest on a further run, with no atom moved. All the others leave it out. In our tests on six compounds, our DFT code and VASP differed by 0.01 eV per atom on average in the coupling's effect on the formation energy.", "The hull is built from a list of measured and predicted phases of these elements, in the same method. Most of those were relaxed by a learned potential and then loosely by DFT, which in a few left the potential's cell as it was.", "In our tests the cohesive energies of 22 transition metals missed by 0.4 eV per atom on average, and a compound carries its elements' errors in proportion.", "The states at the Fermi level are averaged over about 0.1 eV.", "Our list of phases has no other structure of this formula, so none was compared."], "structure": {"cell": {"a": 6.798, "c": 4.1}, "sites": [["Mg", "3f", 0.4055, 0, 0], ["Au", "1a", 0, 0, 0], ["Ga", "3g", 0.7471, 0, 0.5], ["Ge", "2d", "1/3", "2/3", 0.5]], "relaxed_in": "r²SCAN", "before_relaxation": {"source": "a calculated one from the Alexandria database", "space_group": "P-62m", "cell": {"a": 6.966, "c": 4.072}, "sites": [["Mg", "3f", 0.4037, 0, 0], ["Au", "1a", 0, 0, 0], ["Ga", "3g", 0.7448, 0, 0.5], ["Ge", "2d", "1/3", "2/3", 0.5]]}}, "values": {"formation_energy_eV_per_atom": -0.226, "energy_above_hull_meV_per_atom": 40, "cohesive_energy_eV_per_atom": 2.98, "band_gap_eV": 0.0, "states_at_fermi_level_per_eV_per_atom": 0.23, "unenhanced_sommerfeld_coefficient_mJ_per_K2_per_mol_of_atoms": 0.55, "density_g_per_cm3": 6.32, "volume_Å3_per_atom": 18.23, "magnetic_order": "none", "formation_energy_with_spin_orbit_eV_per_atom": -0.236, "band_gap_with_spin_orbit_eV": 0.0, "states_at_fermi_level_with_spin_orbit_per_eV_per_atom": 0.23, "dimensions_of_bonding": 3, "is_polar": false, "nearest_neighbours_Å": {"Ga–Ge": 2.58, "Au–Ga": 2.68, "Mg–Au": 2.76}, "neighbours": {"Mg": "1 Au at 2.76 Å, 4 Ge at 2.91 Å and 6 Ga (2 at 3.10 and 4 at 3.16 Å)", "Au": "6 Ga at 2.68 Å and 3 Mg at 2.76 Å", "Ga": "2 Ge at 2.58 Å, 2 Au at 2.68 Å, 2 Ga at 2.98 Å and 6 Mg (2 at 3.10 and 4 at 3.16 Å)", "Ge": "3 Ga at 2.58 Å and 6 Mg at 2.91 Å"}, "shortest_distances_of_other_pairs_Å": {"Mg–Mg": 3.58, "Ge–Ge": 3.92}, "lowest_mixture_of_other_formulas": [{"formula": "Mg2Ge", "space_group": "Fm-3m", "share_of_atoms": 0.333, "formation_energy_eV_per_atom": -0.351, "structure_is_from": "the Materials Project"}, {"formula": "MgAuGa", "space_group": "P-62m", "share_of_atoms": 0.333, "formation_energy_eV_per_atom": -0.447, "structure_is_from": "the Materials Project"}, {"formula": "Ga", "share_of_atoms": 0.222}, {"formula": "Ge", "share_of_atoms": 0.111}], "energy_above_that_mixture_meV_per_atom": 40}, "notes_on_the_results": {"notes": ["The formation energy is relative to hcp Mg, fcc Au, α-Ga and diamond Ge.", "No moments survive from a start with parallel spins.", "Its electrons could fill whole bands, but these overlap the next by at least 1.56 eV."]}, "run_times": {"relaxation_and_ground_state": ["The learned potential PET-MAD, first guess at the structure, which DFT may not use (9 atoms): 12 s on 4 vCPUs (AMD EPYC).", "Our DFT code, r²SCAN single point, 4 runs (9 atoms): from 11 s (243 k-points, light settings) to 22 s (768 k-points) on 4 vCPUs (AMD EPYC), summing to 66 s.", "Our DFT code, r²SCAN relaxation (9 atoms, 324 k-points, 5 steps): 23 s on 4 vCPUs (AMD EPYC).", "Our DFT code, r²SCAN single point with band energies (9 atoms, 360 k-points, bands at 134 k-points): 13 s on 16 vCPUs (AMD EPYC).", "Our DFT code, r²SCAN single point with density of states (9 atoms, 175 k-points, 1,400-point k-mesh for the density of states): 24 s on 4 vCPUs (AMD EPYC).", "Our DFT code, r²SCAN+SOC single point with density of states (9 atoms, 175 k-points, 1,400-point k-mesh for the density of states): 20 s on 16 vCPUs (AMD EPYC).", "Together these used 17 vCPU-minutes."]}}